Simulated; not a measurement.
{"formula": "Hf2Ir3Al", "space_group": "P6_3/mmc", "property": "electric field gradients and quadrupole couplings", "method": {"name": "r²SCAN", "program": "dft", "known_error": "These runs use's own PAW data, which differ from the ground state's."}, "notes": ["The gradients are for atoms at rest. Vzz is the tensor's principal value of largest size. A coupling is the size of eQVzz/h, for the isotope's tabulated quadrupole moment Q (Stone, IAEA, INDC(NDS)-0833, 2021).", "Spin–orbit coupling is left out, which can move the gradients at and beside Hf and Ir. In our tests it moved some heavy elements' by next to nothing, and Bi's in Bi₂Se₃ by over half."], "caution": "Some of these results are doubtful; see the notes after them.", "values": {"sites": {"Hf": {"Vzz_1e21_V_per_m2": 2.4, "asymmetry": 0.0, "isotope": "177Hf", "quadrupole_coupling_size_MHz": 195, "highest_NQR_line_MHz": 41.9}, "Ir": {"Vzz_1e21_V_per_m2": -24.6, "asymmetry": 0.53, "Vzz_axis": "at right angles to c", "isotope": "191Ir", "quadrupole_coupling_size_MHz": 486, "highest_NQR_line_MHz": 254}, "Al": {"Vzz_1e21_V_per_m2": -2.92, "asymmetry": 0.0, "isotope": "27Al", "quadrupole_coupling_size_MHz": 10.3, "highest_NQR_line_MHz": 3.1}}}, "structure": {"cell": {"a": 5.379, "c": 7.808}, "sites": [["Hf", "4f", "1/3", "2/3", 0.057], ["Ir", "6h", 0.8304, 0.6608, 0.25], ["Al", "2a", 0, 0, 0]], "relaxed_in": "r²SCAN", "starting_structure": "a calculated one from the Open Quantum Materials Database"}, "ground_state": {"method": "r²SCAN", "program": "dft", "energy_above_hull_meV_per_atom": 87, "magnetic_order": "none"}, "notes_on_the_results": {"notes": ["By Löwdin's projections in the DFT code, Ir's d orbitals hold 8.01 electrons, and dxy + dx²−y² − (dxz + dyz)/2 − dz² is +0.10, with z along the axis of Vzz. These counts move charge from anions to cations, so they compare only between sites with like neighbours, and to about 0.03 electron. A positive imbalance makes Vzz more positive, but uneven p orbitals, which aren't counted, often outweigh it.", "The gradient at Ir is less sure than the known error says.", "At Hf and Al, a coarser mesh of k-points may change the gradient by up to a quarter, or by 0.04 × 10²¹ V/m² where it is small."]}, "run_times": {"this_property": ["r²SCAN single point with electric field gradients (12 atoms, 1,152 k-points): 36 s on 4 vCPUs (Intel Xeon).", "r²SCAN single point with electric field gradients on a coarser k-mesh as a check (12 atoms, 567 k-points): 19 s on 4 vCPUs (Intel Xeon).", "r²SCAN single point (12 atoms, 567 k-points): 46 s on 4 vCPUs (Intel Xeon).", "Together these used 6.7 vCPU-minutes."]}}